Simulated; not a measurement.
{"formula": "Ti3Sb", "space_group": "Pm-3m", "property": "magnetic ordering temperature, exchange couplings and magnons", "method": {"name": "r²SCAN linear response, with a classical Monte Carlo", "program": "The DFT code and UppASD 6.0.2"}, "notes": ["The spins are turned slightly, with all the electrons free to relax, and the energy is mapped on E = −Σ J e·e over pairs of unit vectors, so a positive J favours parallel spins.", "The model leaves out anisotropy, which can hold a collinear order against a small gain.", "The Curie–Weiss temperature is much rougher than an ordering temperature, and can have the wrong sign where couplings compete.", "A coupling's neighbours are the number of such pairs that an atom of its first site has, on average.", "The values leave out spin–orbit coupling.", "The remaining notes are on the crystal's structure and ground state.", "r²SCAN can give a metal moments that are too large, or that the real one lacks, and can choose the wrong order."], "caution": "Some of these results are doubtful; see the notes after them.", "structure": {"cell": {"a": 4.153}, "sites": [["Ti", "3c", 0, 0.5, 0.5], ["Sb", "1a", 0, 0, 0]], "relaxed_in": "r²SCAN", "starting_structure": "a calculated one from the Open Quantum Materials Database"}, "values": {"neel_temperature_K": null, "mean_field_temperature_K": null, "curie_weiss_temperature_K": -91, "model_keeps_the_order": false, "magnon_bandwidth_meV": null, "mean_spins_with_what_they_induce_μB": {"Ti": 0.71}, "chief_couplings": [{"pair": "Ti–Ti", "distance_Å": 2.94, "neighbours": 4, "spins": "parallel", "J_meV": -4.9}, {"pair": "Ti–Ti", "distance_Å": 2.94, "neighbours": 4, "spins": "opposed", "J_meV": -0.5}, {"pair": "Ti–Ti", "distance_Å": 4.15, "neighbours": 4, "spins": "opposed", "J_meV": -8.5}, {"pair": "Ti–Ti", "distance_Å": 4.15, "neighbours": 2, "spins": "opposed", "J_meV": 0.3}, {"pair": "Ti–Ti", "distance_Å": 5.09, "neighbours": 4, "spins": "parallel", "J_meV": 0.8}, {"pair": "Ti–Ti", "distance_Å": 5.09, "neighbours": 12, "spins": "67% opposed", "J_meV": 0.0}, {"pair": "Ti–Ti", "distance_Å": 5.87, "neighbours": 12, "spins": "parallel", "J_meV": {"from": -1.2, "to": 2.7}}, {"pair": "Ti–Ti", "distance_Å": 7.19, "neighbours": 2, "spins": "opposed", "J_meV": 3.4}, {"pair": "Ti–Ti", "distance_Å": 7.19, "neighbours": 6, "spins": "opposed", "J_meV": 1.5}, {"pair": "Ti–Ti", "distance_Å": 8.31, "neighbours": 2, "spins": "parallel", "J_meV": -1.1}, {"pair": "Ti–Ti", "distance_Å": 8.31, "neighbours": 4, "spins": "parallel", "J_meV": 1.0}, {"pair": "Ti–Ti", "distance_Å": 8.81, "neighbours": 24, "spins": "half opposed", "J_meV": {"from": -0.2, "to": 0.6}}]}, "ground_state": {"method": "r²SCAN", "program": "dft", "energy_above_hull_meV_per_atom": 43, "magnetic_order": "antiferromagnetic"}, "notes_on_the_results": {"notes": ["The state that began with all its spins parallel has moments of quite other sizes, and lies 14 meV per spin above this order in r²SCAN, which is far less than in the model. So its spins don't follow the model, and none of these values can be relied on.", "In this calculation it is a metal.", "All of one atom's couplings add up to: Ti +17.8 meV. In such a sum each counts as positive where it favours this order. The model fades them out between 12 and 24 Å, and each sum is of the faded ones, though the chief couplings are given whole. Couplings that aren't listed change these sums markedly. Pairs that the crystal's symmetry relates have different couplings in this order, which no Heisenberg model on a rigid lattice would give. One cause may be that the order strains the cell, so that the pairs' lengths differ from those listed by up to 0.03 Å. The couplings are therefore averaged, and then add up to: Ti +36.4 meV. In the model, parallel spins lie 30 meV per spin above this order, with the structure held.", "Cooled in UppASD, the model ends in a spiral or canted state, 1.3 meV per spin below this order. That gain is 6.5% of the cooled state's energy. In that state the Ti–Ti pairs at 2.94 Å that are opposed in this order have a mean cosine of 0.00, and the Ti–Ti pairs at 2.94 Å that are parallel in this order have a mean cosine of 0.00. That is for the averaged couplings. With those that were calculated, a small turn lowers this order's energy markedly, so a canted state or another order may lie lower.", "In a classical Monte Carlo (UppASD) the cooled state orders at 98 K, against 151 K in mean field. Since that state isn't the collinear order that was calculated, neither of its temperatures is given as a value. Couplings from small turns may not hold so far from the calculated order, so they suggest only that turning some spins would lower it. Moments this small change their size as they turn, which the model leaves out, so the temperatures may be wrong by a factor of two or more.", "The response is on a k-mesh of 729 points, with a smearing of 0.1 eV.", "A metal's distant couplings converge slowly. In our test on 142 metals of up to 16 atoms, by the force theorem, a k-mesh 1.5 times as fine, with the couplings faded out by 36 Å, changed the mean-field temperature by a median 1%. It changed those stiffnesses and magnon speeds that we would give as values by a median 3%, and one in ten by over 14%, and it reversed the order's stability against small turns in 9 of the metals.", "The remaining notes are on the crystal's structure and ground state.", "The crystal lies 43 meV per atom above another structure of this formula, a measured one (COD 1531827) in space group Pm-3n.", "In its magnetic order, a distortion strains the crystal by up to 0.4%, which is averaged out in the structure that is given."]}, "run_times": {"this_property": ["r²SCAN single point (8 atoms, 5×5×5 k-mesh, spin-polarised, light settings): 9 s on 4 vCPUs (Intel Xeon).", "r²SCAN single point with exchange couplings (8 atoms, 9×9×9 k-mesh, spin-polarised): 33 min on 16 vCPUs (Intel Xeon).", "UppASD, classical Heisenberg Monte Carlo temperature scan with the model's ground state (6 spins and 7,218 couplings per cell, supercells of some thousands of spins): 2.7 h on 4 vCPUs (Intel Xeon).", "Together these used 20 vCPU-hours."]}}